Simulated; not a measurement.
{"formula": "La8Ir3PdTe4", "space_group": "R-3m", "property": "electric field gradients and quadrupole couplings", "method": {"name": "r²SCAN+rVV10", "program": "our DFT code", "known_error": "These runs use's own PAW data, which differ from the ground state's."}, "notes": ["The gradients are for atoms at rest. Vzz is the tensor's principal value of largest size. A coupling is the size of eQVzz/h, for the isotope's tabulated quadrupole moment Q (Stone, IAEA, INDC(NDS)-0833, 2021). A site's number counts its element's sites in the structure's order.", "Spin–orbit coupling is left out, which can move the gradients at and beside Ir and Te. In our tests it moved some heavy elements' by next to nothing, and Bi's in Bi₂Se₃ by over half."], "caution": "Some of these results are doubtful; see the notes after them.", "structure": {"cell": {"a": 8.565, "c": 22.81}, "sites": [["La", "6c", 0, 0, 0.2366], ["La", "18h", 0.1618, 0.8382, 0.0963], ["Ir", "9d", 0.5, 0, 0.5], ["Pd", "3b", 0, 0, 0.5], ["Te", "3a", 0, 0, 0], ["Te", "9e", 0.5, 0, 0]], "relaxed_in": "r²SCAN+rVV10", "starting_structure": "a calculated one from the Alexandria database"}, "values": {"sites": {"La1": {"Vzz_1e21_V_per_m2": -3.22, "asymmetry": 0.0, "isotope": "139La", "quadrupole_coupling_size_MHz": 16.1, "highest_NQR_line_MHz": 3.44}, "La2": {"Vzz_1e21_V_per_m2": -3.65, "asymmetry": 0.26, "isotope": "139La", "quadrupole_coupling_size_MHz": 18.2, "highest_NQR_line_MHz": 3.87}, "Ir": {"Vzz_1e21_V_per_m2": -8.46, "asymmetry": 0.27, "Vzz_axis": "at 65° to its shortest bond (to La)", "isotope": "191Ir", "quadrupole_coupling_size_MHz": 167, "highest_NQR_line_MHz": 84.5}, "Pd": {"Vzz_1e21_V_per_m2": -2.47, "asymmetry": 0.0, "isotope": "105Pd", "quadrupole_coupling_size_MHz": 39.4, "highest_NQR_line_MHz": 11.8}, "Te1": {"Vzz_1e21_V_per_m2": 5.7, "asymmetry": 0.0}, "Te2": {"Vzz_1e21_V_per_m2": 6.6, "asymmetry": 0.38}}}, "ground_state": {"method": "r²SCAN+rVV10", "program": "our DFT code", "energy_above_hull_meV_per_atom": 39, "magnetic_order": "none"}, "notes_on_the_results": {"notes": ["At Ir, a coarser mesh of k-points changes the gradient by 8%.", "By Löwdin's projections in our DFT code, Ir's d orbitals hold 8.20 electrons, and dxy + dx²−y² − (dxz + dyz)/2 − dz² is −0.04, with z along the axis of Vzz. These counts move charge from anions to cations, so they compare only between sites with like neighbours, and to about 0.03 electron. A positive imbalance makes Vzz more positive, but uneven p orbitals, which aren't counted, often outweigh it.", "The gradient at Pd is what is left of large parts that cancel. In our repeats of gradients over 0.3 × 10²¹ V/m² that passed our other checks, our DFT code's and VASP's sizes differed by over a quarter at 3 of 36 sites of Pd.", "The gradient at Ir is less sure than the known error says.", "At La1, La2, Pd, Te1 and Te2, a coarser mesh of k-points may change the gradient by up to a quarter, or by 0.04 × 10²¹ V/m² where it is small."]}, "run_times": {"this_property": ["Our DFT code, r²SCAN+rVV10 single point with electric field gradients (16 atoms, 432 k-points): 1.8 min on 4 vCPUs (Intel Xeon).", "Our DFT code, r²SCAN+rVV10 single point with electric field gradients on a coarser k-mesh as a check (16 atoms, 6×6×6 k-mesh): 74 s on 4 vCPUs (Intel Xeon).", "Our DFT code, r²SCAN+rVV10 single point (16 atoms, 448 k-points): 59 s on 16 vCPUs (Intel Xeon).", "Together these used 28 vCPU-minutes."]}}